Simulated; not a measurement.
{"formula": "Ti5NiRu4", "space_group": "P4/mmm", "property": "orbital make-up of the electronic states", "method": {"name": "r²SCAN, with Löwdin's projections of the states", "program": "our DFT code", "known_error": "In our tests on 61 crystals, our DFT code and VASP agreed within 0.05 eV on a centre and 1 point on a share nine times in ten, but another choice of orbitals often changes a share by 10 to 60% of itself, and typically moves a centre by 0.1 eV, or by 0.3 for an early metal's d and 0.7 for a metal's p."}, "notes": ["Our DFT code projects the states on free atoms' orbitals, made orthogonal by Löwdin's method, and our own script averages over energy, so counts and shares are approximate.", "A shell's centre is the mean energy of the middle 80% of its filled states, over all its element's atoms, and its marks are the means around their 10% and 90% points. Its count includes its share of the bonds, so a formally empty shell has one too.", "Energies are from the Fermi level, and states are counted down to −12 eV, or −17 for Ti 3d. A shell may have gaps between its marks, so its centre is a mean and needn't be a level. Weight in a distant band can pull a mark far out, and the centre too.", "Densities of states are of both spins, and are converged to about 5%, except beside narrow peaks and in dips. Those at the Fermi level are averaged over about 0.1 eV, so beside a steep edge they take in its tail.", "The rest of the states lies in shells that aren't named, such as most elements' outer s, or in no orbital, as between the atoms. Most metals' empty p shells aren't projected on, so their neighbours' counts and shares take in part of that weight.", "The remaining notes are on the crystal's structure and ground state.", "r²SCAN can give a metal moments that are too large, or that the real one lacks, and can choose the wrong order."], "values": {"filled_shells": {"Ti 3d": {"electrons_per_atom": 2.8, "centre_eV": -2.64, "lower_mark_eV": -4.5, "upper_mark_eV": -0.6}, "Ni 3d": {"electrons_per_atom": 8.7, "centre_eV": -2.71, "lower_mark_eV": -3.9, "upper_mark_eV": -1.4}, "Ru 4d": {"electrons_per_atom": 7.4, "centre_eV": -3.07, "lower_mark_eV": -4.6, "upper_mark_eV": -1.6}}, "states_at_the_fermi_level_per_eV_per_atom": 0.35, "mean_states_per_eV_per_atom_in_ranges_from_the_fermi_level": {"−1.5 to 0 eV": 0.54, "−0.3 to 0 eV": 0.45, "0 to 0.3 eV": 0.33, "0 to 1.5 eV": 1.29}, "shares_at_the_fermi_level_percent": {"Ti 3d": 60, "Ru 4d": 14, "Ni 3d": 8, "the rest": 18}, "states_at_the_fermi_level_per_eV_per_atom_of_its_element": {"Ti 3d": 0.42, "Ni 3d": 0.29, "Ru 4d": 0.12}}, "structure": {"cell": {"a": 3.067, "c": 15.119}, "sites": [["Ti", "1a", 0, 0, 0], ["Ti", "2g", 0, 0, 0.2024], ["Ti", "2g", 0, 0, 0.4036], ["Ni", "1d", 0.5, 0.5, 0.5], ["Ru", "2h", 0.5, 0.5, 0.1014], ["Ru", "2h", 0.5, 0.5, 0.3046]], "relaxed_in": "r²SCAN", "starting_structure": "a calculated one from the Alexandria database"}, "ground_state": {"method": "r²SCAN", "program": "our DFT code", "energy_above_hull_meV_per_atom": 17, "magnetic_order": "antiferromagnetic"}, "notes_on_the_results": {"notes": ["Within 1.5 eV of the Fermi level the density of states, per eV and atom and averaged over about 0.1 eV, is highest (2.54) at +1.15 eV. Within 1.5 eV of the Fermi level it is lowest (0.31) at +0.05 eV."]}, "run_times": {"this_property": ["Our DFT code, r²SCAN single point with density of states (20 atoms, 192 k-points, 1,125-point k-mesh for the density of states, spin-polarised): 68 s on 16 vCPUs (AMD EPYC)."]}}